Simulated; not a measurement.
{"material": "amorphous SiO₂/largely crystalline HfO₂ with an oxide layer of 50% Nd and 50% Sc, at 3.6×10¹⁴ cations/cm²", "family": "thinner and thicker dipole layers between amorphous silica and largely crystalline hafnia", "design": {"dopant": "Sc", "codopant": "Nd", "share": 50, "cations": 4}, "added_cations_1e14_per_cm2": {"Nd": 1.81, "Sc": 1.81}, "method": "Learned potentials made this structure. NEP89 quenched the two films, and PET-MAD relaxed them, and then, with every mass set to 25 u, melted the middle of the stack at 5000 K, held it at 3200 K for 4.5 ps, cooled it to 1400 K in 9 ps and then to 100 K, and relaxed it. r²SCAN in our DFT code at 500 eV (PAW, Γ point, dipole correction) then relaxed it for up to 12 steps, towards 0.12 eV/Å. Atoms tagged 0 stayed where the potentials put them, and those tagged 2 moved as one body. The undoped stacks' and crystalline oxides' values were calculated beforehand in our DFT code, with the same PAW files. A threshold shift is the vacuum step of a blank, which is the same stack with a layer of HfO₂, less this stack's. The learned potential is poor for open 4f shells, so it melted La in place of Nd, and only the DFT relaxation tells the two apart. There Nd is trivalent, with its 4f electrons held in the core, so their levels are left out of the gap. The blank's layer has as many cations as this one. What HSE06 adds to the blank is taken from a blank with eight. No cell was tested for whether bonds still join the silica to the hafnia.", "check_against_measurements": "At this dose the method failed its check. With La, Al and Y, mean shifts from the blank were 0.165 V off, where predicting no shift gives 0.166, though the three came out in the measured order. From the stack with no layer, which wasn't the check's zero, they were 0.05 V off. The measured values were interpolated or scaled from other doses, and the other elements and quantities are unchecked at this one. No measured shift was compared for Nd. Measured with Sc alone, in other stacks: −0.05 V for a whole film of its oxide, with fixed charge taken out (Adachi et al., ECS Transactions 11(4), 157, 2007).", "limits": "There is no silicon channel, gate metal or fixed charge, and the layer was put at the interface by hand. The potentials have no explicit long-range electrostatics. PET-MAD's energies favour large dipoles more than r²SCAN's do, so it probably exaggerates differences between layers. The slab's free faces can set its gap. The melt's height is fixed by an assumed volume for each oxide, which the added thickness mostly repeats.", "note": "This is one small glass. Its step scatters from glass to glass by 0.6 to 1.2 V, depending on the layer, so only the mean of many is a prediction. A state's shares are as our DFT code divides it among the atoms, and another division would give other shares.", "caution": "Some of these results are doubtful; see the notes after them.", "zero_of_the_shifts": "The blank only adds HfO₂ to HfO₂, which should shift nothing, yet its vacuum step lies 0.21 ± 0.05 V from that of the stack with no layer, for an unknown cause. So the zero of these shifts is unsure by about that much, and those from the blank were mostly more negative than the measured ones.", "threshold_shift_of_all_cells_V": {"mean": -0.239, "standard_error": 0.07, "cells": 127, "mean_from_the_stack_with_no_layer": -0.028}, "r2SCAN": {"vacuum_step_hafnia_less_silica_eV": -1.344, "slab_gap_eV": 4.215, "highest_filled_state_shares": {"Si": 0.0, "O": 0.95, "Hf": 0.05, "Nd": 0.0, "Sc": 0.0}, "lowest_empty_state_shares": {"Si": 0.0, "O": 0.37, "Hf": 0.51, "Nd": 0.0, "Sc": 0.12}, "threshold_shift_V": -0.257, "largest_force_left_eV_per_angstrom": 0.079, "dopants": {"Nd": {"effective_coordination_number": 6.38, "oxygen_bond_angstrom": 2.4, "share_of_its_oxygens_on_Si": 0.5, "share_of_its_oxygens_on_Hf": 0.67}, "Sc": {"effective_coordination_number": 4.67, "oxygen_bond_angstrom": 2.081, "share_of_its_oxygens_on_Si": 0.22, "share_of_its_oxygens_on_Hf": 0.78}}, "Si_O_Si_bridges": 44, "oxygens_on_one_Si": 8, "O_O_bonds": 0}, "structure_from_the_learned_potentials": {"cell_angstrom": [10.5, 10.5, 28.0], "elements": "Si Si O O Si O O Si O Si Si Si O O O O Si Si O O O O Si O O O O O Si O Si O O O O O Si O Si O Si O O O O O O O O O Si O Si Si Si Si O Si O O O O O Si Si O O O O O O Si O O O O O O Hf O O O O O Hf O O Hf O Hf O O Hf O O O Hf Hf O Hf Hf O O Hf O O O O Hf Hf O Hf Hf Hf O O O O Hf O O O O O O O Hf O Hf Hf O O Hf O O O O Hf Hf Hf O Hf O O O O O O O Nd Sc Sc O Nd", "tags": "1001111011100101110100101010010110101001110001111110100011100001001110101122122121122222211111211212222112122221212111122211111121222121212111221111111111", "positions_angstrom": [[7.038, 2.214, 14.609], [10.06, 7.42, 6.478], [2.42, 7.739, 7.616], [3.692, 8.054, 9.908], [2.358, 0.783, 12.497], [0.643, 3.458, 9.607], [3.87, 5.997, 11.568], [6.4, 3.985, 7.024], [5.823, 10.084, 10.803], [4.939, 0.232, 14.228], [8.63, 1.602, 12.12], [7.18, 6.887, 6.171], [9.618, 8.591, 7.529], [3.678, 0.088, 13.236], [2.889, 2.609, 8.54], [0.813, 9.533, 10.085], [10.317, 3.744, 10.962], [7.682, 4.974, 9.76], [6.654, 5.325, 6.081], [0.587, 4.824, 11.846], [2.307, 5.9, 5.82], [6.117, 7.909, 5.441], [4.864, 4.729, 11.352], [0.992, 3.598, 7.014], [4.165, 3.92, 10.169], [8.722, 7.001, 5.612], [7.269, 8.123, 11.975], [6.251, 1.048, 8.588], [8.091, 9.01, 7.894], [7.186, 3.484, 15.588], [3.432, 8.661, 8.466], [2.397, 0.924, 10.837], [2.369, 2.174, 13.309], [0.709, 1.144, 8.461], [6.348, 5.034, 10.73], [4.889, 4.062, 7.593], [8.563, 7.216, 11.469], [2.571, 5.163, 8.295], [4.986, 8.916, 6.066], [1.906, 7.326, 14.599], [1.689, 0.258, 9.482], [1.164, 10.136, 12.661], [0.806, 8.001, 5.573], [0.138, 6.085, 7.238], [6.625, 2.439, 6.443], [6.157, 9.974, 13.424], [8.805, 4.088, 10.457], [5.394, 1.867, 14.313], [10.026, 2.344, 11.772], [8.271, 6.537, 10.007], [3.484, 7.526, 11.398], [2.778, 10.134, 8.459], [0.79, 8.954, 11.59], [1.266, 2.675, 8.349], [3.678, 4.028, 8.66], [6.469, 0.862, 6.963], [8.835, 6.114, 12.6], [5.964, 9.086, 12.058], [7.71, 1.432, 10.766], [7.447, 4.266, 8.223], [7.717, 10.283, 6.907], [4.834, 8.659, 7.672], [3.55, 8.438, 5.379], [6.939, 0.333, 9.879], [1.484, 5.181, 7.069], [7.299, 7.582, 7.657], [4.832, 4.01, 12.784], [7.909, 9.605, 9.386], [9.864, 8.206, 11.729], [5.354, 0.035, 6.038], [4.603, 8.266, 12.305], [2.321, 7.546, 6.001], [10.452, 9.752, 15.852], [1.987, 5.972, 16.854], [3.53, 4.197, 22.57], [5.975, 7.692, 22.618], [7.561, 0.461, 18.869], [6.295, 5.94, 20.805], [7.412, 0.692, 21.085], [7.501, 0.949, 15.49], [3.574, 5.936, 20.609], [10.0, 7.648, 17.906], [4.421, 7.041, 17.223], [8.828, 9.439, 20.609], [7.412, 4.191, 21.092], [8.782, 7.692, 22.566], [3.529, 0.692, 22.561], [2.163, 7.689, 21.087], [5.97, 0.687, 22.61], [0.72, 7.877, 16.16], [5.382, 9.377, 18.079], [2.234, 4.126, 18.94], [8.949, 9.391, 18.539], [7.516, 4.298, 18.91], [8.776, 0.694, 22.562], [4.922, 10.294, 15.757], [3.705, 3.388, 14.345], [10.076, 5.939, 22.194], [2.279, 4.755, 14.495], [2.163, 4.191, 21.092], [4.828, 9.437, 22.189], [6.294, 2.442, 20.803], [1.048, 9.44, 20.807], [6.278, 4.119, 17.339], [4.667, 4.487, 18.427], [5.974, 4.187, 22.621], [9.75, 7.291, 14.93], [8.822, 2.445, 20.609], [4.826, 5.938, 22.197], [2.16, 0.692, 21.09], [3.573, 2.448, 20.611], [8.847, 5.904, 18.492], [7.415, 7.689, 21.091], [3.549, 2.679, 18.336], [1.044, 5.939, 20.8], [2.815, 2.798, 16.466], [7.777, 2.541, 13.217], [7.572, 7.662, 18.933], [0.828, 4.062, 16.194], [8.78, 4.197, 22.567], [3.576, 9.437, 20.605], [1.043, 2.44, 20.8], [2.716, 0.758, 18.631], [7.737, 9.295, 16.866], [2.448, 7.709, 19.034], [0.213, 2.213, 16.308], [1.002, 0.562, 16.947], [10.461, 0.138, 18.482], [10.075, 9.439, 22.196], [3.196, 5.902, 18.494], [0.725, 7.687, 22.617], [0.719, 0.692, 22.619], [4.825, 2.44, 22.196], [10.136, 4.807, 17.585], [0.723, 4.188, 22.617], [10.143, 4.671, 14.742], [3.532, 7.69, 22.56], [3.446, 9.33, 18.397], [10.074, 2.44, 22.194], [6.368, 7.726, 17.047], [5.479, 2.188, 17.622], [6.426, 0.424, 17.213], [6.299, 9.438, 20.797], [8.822, 5.942, 20.609], [2.246, 9.3, 16.822], [4.788, 4.698, 15.587], [6.654, 7.587, 15.115], [7.353, 5.902, 16.991], [1.927, 7.773, 11.808], [8.495, 9.319, 14.481], [0.57, 5.904, 13.48], [3.411, 6.287, 15.406], [8.872, 0.197, 12.79], [7.896, 5.602, 14.565]]}, "structure_after_r2SCAN": {"cell_angstrom": [10.5, 10.5, 28.0], "elements": "Si Si O O Si O O Si O Si Si Si O O O O Si Si O O O O Si O O O O O Si O Si O O O O O Si O Si O Si O O O O O O O O O Si O Si Si Si Si O Si O O O O O Si Si O O O O O O Si O O O O O O Hf O O O O O Hf O O Hf O Hf O O Hf O O O Hf Hf O Hf Hf O O Hf O O O O Hf Hf O Hf Hf Hf O O O O Hf O O O O O O O Hf O Hf Hf O O Hf O O O O Hf Hf Hf O Hf O O O O O O O Nd Sc Sc O Nd", "tags": "1001111011100101110100101010010110101001110001111110100011100001001110101122122121122222211111211212222112122221212111122211111121222121212111221111111111", "positions_angstrom": [[6.821, 2.052, 14.506], [10.06, 7.42, 6.478], [2.42, 7.739, 7.616], [3.699, 8.009, 9.879], [2.206, 0.683, 12.401], [0.571, 3.427, 9.581], [3.749, 5.884, 11.46], [6.4, 3.985, 7.024], [5.723, 9.942, 10.669], [4.752, 0.114, 14.02], [8.574, 1.442, 12.148], [7.18, 6.887, 6.171], [9.618, 8.591, 7.529], [3.563, -0.06, 12.964], [2.889, 2.609, 8.54], [0.76, 9.446, 10.014], [10.21, 3.612, 10.93], [7.634, 4.913, 9.766], [6.654, 5.325, 6.081], [0.454, 4.723, 11.787], [2.307, 5.9, 5.82], [6.117, 7.909, 5.441], [4.818, 4.667, 11.349], [0.992, 3.598, 7.014], [4.194, 3.824, 10.151], [8.722, 7.001, 5.612], [7.248, 8.087, 11.913], [6.251, 1.048, 8.588], [8.091, 9.01, 7.894], [6.866, 3.346, 15.455], [3.432, 8.661, 8.466], [2.264, 0.91, 10.776], [2.23, 2.021, 13.28], [0.709, 1.144, 8.461], [6.3, 5.032, 10.74], [4.889, 4.062, 7.593], [8.494, 7.113, 11.427], [2.571, 5.163, 8.295], [4.986, 8.916, 6.066], [1.464, 7.199, 14.5], [1.622, 0.202, 9.439], [1.035, 10.038, 12.58], [0.806, 8.001, 5.573], [0.138, 6.085, 7.238], [6.625, 2.439, 6.443], [6.042, 9.908, 13.278], [8.692, 3.953, 10.457], [5.187, 1.737, 14.146], [9.952, 2.202, 11.734], [8.252, 6.455, 9.955], [3.434, 7.428, 11.334], [2.778, 10.134, 8.459], [0.727, 8.845, 11.516], [1.266, 2.675, 8.349], [3.678, 4.028, 8.66], [6.469, 0.862, 6.963], [8.648, 5.981, 12.54], [5.888, 8.972, 11.942], [7.616, 1.306, 10.82], [7.447, 4.266, 8.223], [7.717, 10.283, 6.907], [4.834, 8.659, 7.672], [3.55, 8.438, 5.379], [6.881, 0.263, 9.864], [1.484, 5.181, 7.069], [7.299, 7.582, 7.657], [4.776, 4.001, 12.806], [7.909, 9.581, 9.386], [9.849, 8.012, 11.676], [5.354, 0.035, 6.038], [4.591, 8.085, 12.258], [2.321, 7.546, 6.001], [9.91, 9.486, 15.909], [1.554, 5.762, 16.668], [3.007, 3.914, 22.369], [5.452, 7.408, 22.417], [7.094, 0.202, 18.706], [5.772, 5.656, 20.605], [6.889, 0.408, 20.885], [7.221, 0.78, 15.409], [3.051, 5.653, 20.409], [9.56, 7.394, 17.844], [3.948, 6.91, 17.097], [8.306, 9.156, 20.408], [6.89, 3.907, 20.891], [8.26, 7.408, 22.366], [3.006, 0.409, 22.36], [1.641, 7.405, 20.887], [5.448, 0.403, 22.41], [0.272, 7.623, 16.115], [4.925, 9.198, 17.863], [1.763, 3.86, 18.705], [8.506, 9.152, 18.359], [7.052, 4.064, 18.728], [8.254, 0.41, 22.361], [4.619, 10.094, 15.511], [3.467, 3.304, 14.276], [9.554, 5.656, 21.994], [2.043, 4.659, 14.293], [1.641, 3.907, 20.891], [4.306, 9.154, 21.988], [5.771, 2.158, 20.603], [0.526, 9.156, 20.607], [5.825, 3.935, 17.148], [4.235, 4.24, 18.315], [5.451, 3.903, 22.42], [9.302, 7.089, 14.891], [8.3, 2.161, 20.409], [4.303, 5.654, 21.996], [1.638, 0.408, 20.889], [3.05, 2.164, 20.41], [8.388, 5.649, 18.32], [6.892, 7.406, 20.89], [3.143, 2.435, 18.151], [0.522, 5.655, 20.6], [2.537, 2.736, 16.264], [7.683, 2.393, 13.196], [7.077, 7.415, 18.735], [0.489, 3.85, 16.088], [8.258, 3.914, 22.366], [3.054, 9.154, 20.404], [0.521, 2.156, 20.599], [2.276, 0.5, 18.398], [7.289, 9.066, 16.687], [1.956, 7.426, 18.839], [-0.067, 1.986, 16.228], [0.544, 0.29, 16.913], [9.99, -0.056, 18.457], [9.553, 9.155, 21.996], [2.756, 5.634, 18.31], [0.202, 7.404, 22.416], [0.197, 0.408, 22.418], [4.303, 2.156, 21.995], [9.692, 4.58, 17.399], [0.201, 3.904, 22.417], [9.861, 4.484, 14.622], [3.01, 7.407, 22.359], [3.012, 9.029, 18.216], [9.552, 2.157, 21.993], [5.941, 7.514, 16.845], [5.058, 1.984, 17.408], [6.01, 0.227, 17.04], [5.777, 9.155, 20.597], [8.3, 5.658, 20.408], [1.791, 9.056, 16.662], [4.458, 4.627, 15.56], [6.288, 7.359, 14.923], [6.946, 5.696, 16.807], [1.904, 7.723, 11.74], [8.123, 9.129, 14.418], [0.25, 5.781, 13.388], [3.01, 6.197, 15.241], [8.817, 0.042, 12.827], [7.623, 5.411, 14.472]]}, "notes_on_the_results": {"known_limit": "Where our DFT code holds a lanthanide's 4f shell in the core, it uses pslibrary's PAW files with an added f projector. That projector was set by agreement with VASP, so a repeat in VASP isn't wholly independent. "}, "run_times": ["melt and quench of 2 cells with the learned potential PET-MAD, 64 runs (154 atoms): 2,997 to 4,966 s each on 4 vCPUs (AMD EPYC, Intel Xeon).", "r²SCAN relaxation in our DFT code, 128 runs (154 atoms): 98 to 805 s each on 16 vCPUs (AMD EPYC, Intel Xeon).", "HSE06 single point in our DFT code, 4 runs (154 atoms): 372 to 585 s each on 16 vCPUs (AMD EPYC)."]}